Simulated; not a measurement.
{"material": "LaTe on Ga₂AsP(001)", "family": "metallic compounds on III–V and II–VI semiconductors", "design": {"semiconductor": "Ga2AsP", "face": "(001)", "contact": "LaTe"}, "name": "LaTe on Ga₂AsP(001)", "semiconductor": "Ga2AsP", "semiconductor_face": "(001)", "contact": "LaTe", "contact_structure": "relaxed from COD 4344351", "contact_space_group": "Fm-3m", "spin": "none, so any magnetic order is left out", "terminating_element": null, "segregated_element": null, "method": "Periodic cells of alternating semiconductor and contact, each with two interfaces and its own orientation of the contact, which takes the strain. The learned potential PET-MAD chose each cell's endings and arrangement. Our DFT code then relaxed all but the semiconductor's middle in r²SCAN (PAW, 480 eV). A barrier joins r²SCAN's Fermi level to the bulk's HSE06 band edges through the electrostatic potential in that middle, with spin–orbit coupling in the valence edge. It and the interface energy are means of the cell's two interfaces. The interface energy is against the bulk semiconductor and the strained contact, whose strain energy is the learned potential's, at the chemical potentials given, which are in the middle of any range that is left free, and against the pure element for any added atoms. That with no reservoir has each cell at the potentials that favour it least, of those that the two crystals allow with the difference between the two mixed elements held as given. A relaxation has settled once its forces are under 0.12 eV/Å and the next step promises under 0.03 eV, or once they are under 0.35 eV/Å and two steps have gained under 0.03 eV.", "check_against_measurements": {"summary": "This method failed its comparison with measurements on such contacts. Against 47 published barriers of cleanly laid contacts on III–V crystals, nearly all pure metals and two on an antimony-covered face, it was 0.30 eV off (root mean square), and 0.19 eV too low on average. The difference between two contacts on one crystal was 0.22 eV off, which is worse than the 0.17 eV of predicting none, though the difference between two semiconductors under one metal did beat that. These compounds, the ordered alloys and interface energies are unchecked. So these values are this method's, and aren't known to be a real contact's.", "properties": {}}, "notes": ["arsenic's chemical potential is against its layers as r²SCAN relaxed them, which lie much further apart than in grey arsenic", "every interface is clean and at 0 K; the search lets the outer 3 to 4 Å of each crystal mix, which for a reactive metal can take up most or all of the contact, as that may be only 11 Å thick", "the search is short and can miss the lowest arrangement, and the barriers have no image lowering or band bending", "the k-mesh is shifted to leave out the zone's centre, so states at a band's very edge aren't sampled; a negative barrier means that the Fermi level lies in the band, and its size is rough", "VASP supplied the band edges' small steps from the k-mesh to the true extrema, and the spin–orbit shift", "the two mixed elements' chemical potentials differ as the energies of formation of GaAs and GaP do, or as nearly as the contact allows", "Ga₂AsP is an ordered crystal, which stands for the alloy with equal parts"], "caution": "Some of these results are doubtful; see the notes after them.", "electron_barrier_eV": 0.9, "hole_barrier_eV": 0.91, "hse06_band_gap_eV": 1.81, "interface_energy_J_per_m2": 0.15, "interface_energy_with_no_reservoir_J_per_m2": 0.93, "values_are": "means over the cells", "cells_without_a_result": 0, "barrier_standard_error_eV": 0.25, "barrier_standard_error_is": "from these cells' scatter", "chemical_potentials_against_the_elements_eV": {"Ga": -0.44, "As": -0.44, "P": -0.59, "La": -1.84, "Te": -1.84}, "cells": [{"contact_face": "(111)", "contact_strains_percent": [2.7, -1.2], "area_angstrom2": 92.7, "formula": "As30Ga54La26P30Te20", "electron_barrier_eV": 0.4, "hole_barrier_eV": 1.4, "interface_energy_J_per_m2": -0.01, "rough_electron_barriers_at_the_semiconductors_upper_and_lower_faces_from_the_field_in_its_middle_eV": [0.56, 0.25], "k_mesh": [4, 2, 1], "largest_force_eV_per_angstrom": 0.032, "relaxation_settled": true, "thickest_mixed_layer_angstrom": 0.0, "contact_atoms": 46, "contact_atoms_over_3.6_angstrom_from_the_semiconductors": 34, "structure_from_the_learned_potential": {"lattice_angstrom": [[0.0, 7.861, 0.0], [-11.791, -3.931, 0.0], [-5.538, 1.358, 43.639]], "species": ["Te", "Te", "Te", "Te", "Te", "La", "La", "La", "La", "La", "La", "P", "P", "P", "P", "P", "P", "Ga", "Ga", "Ga", "Ga", "Ga", "Ga", "As", "As", "As", "As", "As", "As", "Ga", "Ga", "Ga", "Ga", "Ga", "Ga", "P", "P", "P", "P", "P", "P", "Ga", "Ga", "Ga", "Ga", "Ga", "Ga", "As", "As", "As", "As", "As", "As", "Ga", "Ga", "Ga", "Ga", "Ga", "Ga", "P", "P", "P", "P", "P", "P", "Ga", "Ga", "Ga", "Ga", "Ga", "Ga", "As", "As", "As", "As", "As", "As", "Ga", "Ga", "Ga", "Ga", "Ga", "Ga", "P", "P", "P", "P", "P", "P", "Ga", "Ga", "Ga", "Ga", "Ga", "Ga", "As", "As", "As", "As", "As", "As", "Ga", "Ga", "Ga", "Ga", "Ga", "Ga", "P", "P", "P", "P", "P", "P", "Ga", "Ga", "Ga", "Ga", "Ga", "Ga", "As", "As", "As", "As", "As", "As", "La", "La", "La", "La", "La", "Te", "Te", "Te", "Te", "Te", "La", "La", "La", "La", "La", "Te", "Te", "Te", "Te", "Te", "La", "La", "La", "La", "La", "Te", "Te", "Te", "Te", "Te", "La", "La", "La", "La", "La"], "cartesian_positions_angstrom": [[-4.259, 3.999, -16.414], [-11.41, 0.07, -16.399], [-9.032, 3.988, -16.228], [-6.607, 0.057, -16.21], [-1.937, 0.033, -16.125], [-3.935, 1.927, -13.92], [-11.783, -1.997, -13.902], [-3.91, 5.926, -13.801], [-0.017, 5.929, -13.791], [-7.875, 1.98, -13.766], [-7.838, -1.953, -13.757], [-1.966, 3.899, -12.784], [-5.901, 3.919, -12.724], [-9.812, -0.008, -12.718], [-9.875, 3.945, -12.616], [-5.849, 0.014, -12.608], [-1.972, 0.022, -12.572], [-3.926, 3.904, -11.231], [-11.794, -0.025, -11.228], [-7.874, 3.931, -11.168], [-7.848, 0.003, -11.162], [-0.016, 0.017, -11.118], [-3.921, 0.016, -11.114], [-3.922, 5.863, -9.772], [-0.008, 5.866, -9.772], [-7.857, -1.966, -9.751], [-7.863, 1.967, -9.749], [-3.926, 1.989, -9.734], [-11.796, -1.942, -9.736], [-9.84, 1.957, -8.3], [-1.966, 5.88, -8.3], [-5.88, 5.886, -8.3], [-9.828, -1.962, -8.288], [-5.893, 1.971, -8.286], [-1.966, 1.976, -8.275], [-9.823, -0.0, -6.973], [-9.83, 3.925, -6.983], [-5.893, -0.006, -6.983], [-5.9, 3.931, -6.971], [-1.965, -0.009, -6.984], [-1.965, 3.933, -6.962], [-7.861, 0.0, -5.61], [-7.861, 3.931, -5.61], [-3.93, 0.0, -5.61], [-3.93, 3.931, -5.61], [0.0, 0.0, -5.61], [0.0, 3.931, -5.61], [-7.861, 1.965, -4.171], [-7.861, -1.965, -4.171], [-3.93, 1.965, -4.171], [-3.93, 5.896, -4.171], [-11.791, -1.965, -4.171], [-11.791, 1.965, -4.171], [-9.826, 1.965, -2.731], [-9.826, -1.965, -2.731], [-5.896, 1.965, -2.731], [-5.896, 5.896, -2.731], [-1.965, 1.965, -2.731], [-1.965, 5.896, -2.731], [-9.826, 0.0, -1.39], [-9.826, 3.931, -1.39], [-5.896, 0.0, -1.39], [-5.896, 3.931, -1.39], [-1.965, 0.0, -1.39], [-1.965, 3.931, -1.39], [-7.861, 0.0, -0.048], [-7.861, 3.931, -0.048], [-3.93, 0.0, -0.048], [-3.93, 3.931, -0.048], [0.0, 0.0, -0.048], [0.0, 3.931, -0.048], [-7.861, 1.965, 1.39], [-7.861, -1.965, 1.39], [-3.93, 1.965, 1.39], [-3.93, 5.896, 1.39], [-11.791, -1.965, 1.39], [-11.791, 1.965, 1.39], [-9.826, 1.965, 2.83], [-9.826, -1.965, 2.83], [-5.896, 1.965, 2.83], [-5.896, 5.896, 2.83], [-1.965, 1.965, 2.83], [-1.965, 5.896, 2.83], [-9.826, 0.0, 4.172], [-9.826, 3.931, 4.172], [-5.896, 0.0, 4.172], [-5.896, 3.931, 4.172], [-1.965, 0.0, 4.172], [-1.965, 3.931, 4.172], [-7.861, 0.0, 5.513], [-7.861, 3.931, 5.513], [-3.93, 0.0, 5.513], [-3.93, 3.931, 5.513], [0.0, 0.0, 5.513], [0.0, 3.931, 5.513], [-7.859, 1.969, 6.963], [-7.849, -1.97, 6.951], [-3.94, 1.966, 6.964], [-3.922, 5.896, 6.964], [-11.804, -1.97, 6.951], [-11.796, 1.969, 6.963], [-9.827, -1.957, 8.348], [-9.828, 1.954, 8.382], [-1.976, 1.953, 8.385], [-5.886, 5.884, 8.385], [-5.9, 1.982, 8.401], [-1.963, 5.911, 8.402], [-9.829, -0.022, 9.701], [-5.882, -0.008, 9.717], [-1.982, 3.921, 9.717], [-9.827, 3.949, 9.715], [-5.948, 3.943, 9.793], [-1.914, 0.013, 9.794], [-7.856, -0.02, 11.014], [-0.01, 3.909, 11.017], [-3.94, 3.926, 11.038], [-3.923, -0.004, 11.038], [-7.968, 3.963, 11.129], [-11.682, 3.964, 11.132], [-7.916, 1.878, 12.554], [-11.735, 1.877, 12.555], [-3.913, 5.886, 12.659], [-3.946, 1.959, 12.661], [-7.92, -1.845, 12.687], [-11.728, -1.845, 12.69], [-1.689, -0.037, 13.758], [-6.174, 3.895, 13.761], [-5.823, -0.014, 13.887], [-2.031, 3.915, 13.895], [-9.819, 0.168, 14.118], [-7.433, 1.645, 16.293], [-0.402, 5.573, 16.296], [-5.116, 5.593, 16.374], [-2.719, 1.659, 16.377], [-9.81, -2.262, 16.419], [-2.738, 6.845, 18.232], [-0.364, 2.933, 18.247], [-7.473, -0.994, 18.252], [-5.11, 2.919, 18.227], [-9.818, 2.942, 18.157], [-0.366, 0.247, 20.009], [-9.82, 0.313, 20.039], [-5.088, 0.267, 20.022], [-2.757, 4.184, 20.013], [-7.477, 4.181, 20.014], [-5.112, 5.465, 21.85], [-2.718, 1.528, 21.858], [-9.826, -2.374, 21.855], [-7.44, 1.533, 21.882], [-0.438, 5.46, 21.871], [-2.788, 6.739, 23.703], [-0.37, 2.802, 23.705], [-7.467, -1.144, 23.691], [-5.062, 2.819, 23.668], [-9.856, 2.818, 23.648], [-7.47, 3.999, 25.415], [-5.15, 0.189, 25.453], [-0.426, 0.122, 25.463], [-9.801, 0.19, 25.444], [-2.718, 4.068, 25.474]]}, "structure_relaxed_in_r2scan": {"lattice_angstrom": [[0.0, 7.861, 0.0], [-11.791, -3.931, 0.0], [-5.528, 1.432, 43.77]], "species": ["Te", "Te", "Te", "Te", "Te", "La", "La", "La", "La", "La", "La", "P", "P", "P", "P", "P", "P", "Ga", "Ga", "Ga", "Ga", "Ga", "Ga", "As", "As", "As", "As", "As", "As", "Ga", "Ga", "Ga", "Ga", "Ga", "Ga", "P", "P", "P", "P", "P", "P", "Ga", "Ga", "Ga", "Ga", "Ga", "Ga", "As", "As", "As", "As", "As", "As", "Ga", "Ga", "Ga", "Ga", "Ga", "Ga", "P", "P", "P", "P", "P", "P", "Ga", "Ga", "Ga", "Ga", "Ga", "Ga", "As", "As", "As", "As", "As", "As", "Ga", "Ga", "Ga", "Ga", "Ga", "Ga", "P", "P", "P", "P", "P", "P", "Ga", "Ga", "Ga", "Ga", "Ga", "Ga", "As", "As", "As", "As", "As", "As", "Ga", "Ga", "Ga", "Ga", "Ga", "Ga", "P", "P", "P", "P", "P", "P", "Ga", "Ga", "Ga", "Ga", "Ga", "Ga", "As", "As", "As", "As", "As", "As", "La", "La", "La", "La", "La", "Te", "Te", "Te", "Te", "Te", "La", "La", "La", "La", "La", "Te", "Te", "Te", "Te", "Te", "La", "La", "La", "La", "La", "Te", "Te", "Te", "Te", "Te", "La", "La", "La", "La", "La"], "cartesian_positions_angstrom": [[-4.282, 3.975, -16.429], [-11.378, 0.043, -16.42], [-9.068, 3.954, -16.255], [-6.584, 0.026, -16.235], [-1.941, 0.011, -16.158], [-3.934, 1.913, -13.956], [-11.791, -2.013, -13.95], [-3.928, 5.936, -13.879], [-0.009, 5.933, -13.873], [-7.866, 1.966, -13.847], [-7.857, -1.962, -13.846], [-1.964, 3.912, -12.784], [-5.906, 3.92, -12.731], [-9.814, -0.008, -12.721], [-9.858, 3.934, -12.62], [-5.866, 0.003, -12.612], [-1.968, 0.009, -12.576], [-3.924, 3.919, -11.251], [-11.797, -0.01, -11.246], [-7.864, 3.931, -11.184], [-7.859, 0.0, -11.177], [-0.007, 0.009, -11.132], [-3.926, 0.006, -11.129], [-3.925, 5.864, -9.754], [-0.005, 5.868, -9.753], [-7.858, -1.967, -9.744], [-7.863, 1.967, -9.743], [-3.928, 1.993, -9.742], [-11.794, -1.938, -9.741], [-9.835, 1.961, -8.303], [-1.966, 5.885, -8.302], [-5.886, 5.89, -8.303], [-9.828, -1.961, -8.299], [-5.893, 1.971, -8.299], [-1.966, 1.977, -8.294], [-9.823, 0.0, -6.957], [-9.829, 3.93, -6.964], [-5.893, -0.001, -6.966], [-5.898, 3.931, -6.956], [-1.965, -0.001, -6.968], [-1.965, 3.932, -6.949], [-7.861, 0.0, -5.61], [-7.861, 3.931, -5.61], [-3.93, 0.0, -5.61], [-3.93, 3.931, -5.61], [0.0, 0.0, -5.61], [0.0, 3.931, -5.61], [-7.861, 1.965, -4.171], [-7.861, -1.965, -4.171], [-3.93, 1.965, -4.171], [-3.93, 5.896, -4.171], [-11.791, -1.965, -4.171], [-11.791, 1.965, -4.171], [-9.826, 1.965, -2.731], [-9.826, -1.965, -2.731], [-5.896, 1.965, -2.731], [-5.896, 5.896, -2.731], [-1.965, 1.965, -2.731], [-1.965, 5.896, -2.731], [-9.826, 0.0, -1.39], [-9.826, 3.931, -1.39], [-5.896, 0.0, -1.39], [-5.896, 3.931, -1.39], [-1.965, 0.0, -1.39], [-1.965, 3.931, -1.39], [-7.861, 0.0, -0.048], [-7.861, 3.931, -0.048], [-3.93, 0.0, -0.048], [-3.93, 3.931, -0.048], [0.0, 0.0, -0.048], [0.0, 3.931, -0.048], [-7.861, 1.965, 1.39], [-7.861, -1.965, 1.39], [-3.93, 1.965, 1.39], [-3.93, 5.896, 1.39], [-11.791, -1.965, 1.39], [-11.791, 1.965, 1.39], [-9.826, 1.965, 2.83], [-9.826, -1.965, 2.83], [-5.896, 1.965, 2.83], [-5.896, 5.896, 2.83], [-1.965, 1.965, 2.83], [-1.965, 5.896, 2.83], [-9.826, 0.0, 4.172], [-9.826, 3.931, 4.172], [-5.896, 0.0, 4.172], [-5.896, 3.931, 4.172], [-1.965, 0.0, 4.172], [-1.965, 3.931, 4.172], [-7.861, 0.0, 5.513], [-7.861, 3.931, 5.513], [-3.93, 0.0, 5.513], [-3.93, 3.931, 5.513], [0.0, 0.0, 5.513], [0.0, 3.931, 5.513], [-7.86, 1.967, 6.957], [-7.851, -1.97, 6.947], [-3.939, 1.965, 6.952], [-3.922, 5.896, 6.952], [-11.801, -1.97, 6.947], [-11.793, 1.967, 6.957], [-9.826, -1.967, 8.366], [-9.827, 1.953, 8.398], [-1.977, 1.947, 8.392], [-5.884, 5.878, 8.392], [-5.897, 1.978, 8.408], [-1.964, 5.908, 8.409], [-9.827, -0.026, 9.704], [-5.88, -0.012, 9.712], [-1.981, 3.918, 9.712], [-9.827, 3.941, 9.722], [-5.938, 3.937, 9.774], [-1.923, 0.007, 9.776], [-7.855, -0.024, 11.037], [-0.008, 3.906, 11.037], [-3.94, 3.918, 11.053], [-3.923, -0.012, 11.053], [-7.954, 3.955, 11.141], [-11.698, 3.955, 11.142], [-7.943, 1.896, 12.542], [-11.711, 1.896, 12.544], [-3.92, 5.878, 12.638], [-3.944, 1.948, 12.642], [-7.943, -1.887, 12.657], [-11.714, -1.886, 12.659], [-1.737, -0.06, 13.835], [-6.131, 3.868, 13.838], [-5.912, -0.033, 13.928], [-1.953, 3.903, 13.932], [-9.824, 0.147, 14.17], [-7.446, 1.699, 16.278], [-0.399, 5.633, 16.279], [-5.085, 5.652, 16.348], [-2.753, 1.721, 16.353], [-9.814, -2.255, 16.375], [-2.735, 6.9, 18.24], [-0.352, 2.969, 18.219], [-7.484, -0.962, 18.217], [-5.111, 2.974, 18.241], [-9.815, 2.977, 18.176], [-0.375, 0.297, 20.031], [-9.816, 0.34, 20.04], [-5.11, 0.31, 20.037], [-2.734, 4.227, 20.034], [-7.474, 4.231, 20.033], [-5.098, 5.512, 21.872], [-2.737, 1.572, 21.885], [-9.822, -2.334, 21.871], [-7.456, 1.58, 21.905], [-0.399, 5.507, 21.903], [-2.77, 6.772, 23.755], [-0.372, 2.835, 23.756], [-7.466, -1.109, 23.741], [-5.073, 2.861, 23.737], [-9.838, 2.862, 23.73], [-7.464, 4.05, 25.551], [-5.139, 0.208, 25.539], [-0.417, 0.154, 25.566], [-9.798, 0.22, 25.544], [-2.71, 4.103, 25.578]]}}, {"contact_face": "(100)", "contact_strains_percent": [-4.3, -4.3], "area_angstrom2": 77.2, "formula": "As26Ga45La21P25Te20", "electron_barrier_eV": 1.18, "hole_barrier_eV": 0.63, "interface_energy_J_per_m2": 0.08, "rough_electron_barriers_at_the_semiconductors_upper_and_lower_faces_from_the_field_in_its_middle_eV": [1.63, 0.72], "k_mesh": [4, 4, 1], "largest_force_eV_per_angstrom": 0.074, "relaxation_settled": true, "thickest_mixed_layer_angstrom": 0.0, "contact_atoms": 41, "contact_atoms_over_3.6_angstrom_from_the_semiconductors": 31, "structure_from_the_learned_potential": {"lattice_angstrom": [[-7.861, 3.931, 0.0], [-3.93, -7.861, 0.0], [2.208, -0.198, 45.233]], "species": ["Te", "Te", "Te", "Te", "La", "La", "La", "La", "La", "P", "P", "P", "P", "P", "Ga", "Ga", "Ga", "Ga", "Ga", "As", "As", "As", "As", "As", "Ga", "Ga", "Ga", "Ga", "Ga", "P", "P", "P", "P", "P", "Ga", "Ga", "Ga", "Ga", "Ga", "As", "As", "As", "As", "As", "Ga", "Ga", "Ga", "Ga", "Ga", "P", "P", "P", "P", "P", "Ga", "Ga", "Ga", "Ga", "Ga", "As", "As", "As", "As", "As", "Ga", "Ga", "Ga", "Ga", "Ga", "P", "P", "P", "P", "P", "Ga", "Ga", "Ga", "Ga", "Ga", "As", "As", "As", "As", "As", "Ga", "Ga", "Ga", "Ga", "Ga", "P", "P", "P", "P", "P", "Ga", "Ga", "Ga", "Ga", "Ga", "As", "As", "As", "As", "As", "As", "La", "La", "La", "La", "Te", "Te", "Te", "Te", "La", "La", "La", "La", "Te", "Te", "Te", "Te", "La", "La", "La", "La", "Te", "Te", "Te", "Te", "La", "La", "La", "La", "Te", "Te", "Te", "Te"], "cartesian_positions_angstrom": [[-1.102, -0.958, -16.213], [-6.716, -2.967, -16.204], [-4.877, 0.935, -15.946], [-2.926, -4.878, -15.91], [-9.806, -3.944, -16.118], [-5.879, -5.898, -14.9], [-3.937, -1.969, -13.99], [-7.96, -1.923, -13.457], [-7.774, 1.919, -13.457], [-9.826, -3.938, -12.734], [-5.814, -3.952, -12.657], [-2.049, 0.017, -12.661], [-5.923, -0.1, -12.501], [-1.943, -3.835, -12.49], [-7.825, -4.118, -11.276], [-3.969, -7.679, -11.276], [-3.93, -0.002, -11.176], [-3.936, -3.933, -11.171], [-7.863, -0.002, -10.956], [-7.88, -2.092, -9.764], [-7.837, 2.087, -9.763], [-3.93, -1.967, -9.738], [-3.93, 1.924, -9.723], [-3.931, -5.861, -9.722], [-1.966, -1.957, -8.318], [-5.892, -1.975, -8.318], [-5.901, 1.983, -8.293], [-9.819, -1.986, -8.294], [-5.896, -5.899, -8.286], [-9.826, -3.933, -6.941], [-1.955, -3.932, -6.974], [-5.897, -3.931, -6.956], [-5.907, -0.002, -6.973], [-1.965, -0.004, -6.954], [-7.861, -3.931, -5.61], [-7.861, 0.0, -5.61], [-3.93, -3.931, -5.61], [-3.93, 0.0, -5.61], [0.0, 0.0, -5.61], [-7.861, -1.965, -4.171], [-7.861, 1.965, -4.171], [-3.93, -1.965, -4.171], [-3.93, 1.965, -4.171], [-3.93, -5.896, -4.171], [-9.826, -1.965, -2.731], [-1.965, -1.965, -2.731], [-5.896, -1.965, -2.731], [-5.896, 1.965, -2.731], [-5.896, -5.896, -2.731], [-9.826, -3.931, -1.39], [-1.965, -3.931, -1.39], [-5.896, -3.931, -1.39], [-5.896, 0.0, -1.39], [-1.965, 0.0, -1.39], [-7.861, -3.931, -0.048], [-7.861, 0.0, -0.048], [-3.93, -3.931, -0.048], [-3.93, 0.0, -0.048], [0.0, 0.0, -0.048], [-7.861, -1.965, 1.39], [-7.861, 1.965, 1.39], [-3.93, -1.965, 1.39], [-3.93, 1.965, 1.39], [-3.93, -5.896, 1.39], [-9.826, -1.965, 2.83], [-1.965, -1.965, 2.83], [-5.896, -1.965, 2.83], [-5.896, 1.965, 2.83], [-5.896, -5.896, 2.83], [-9.826, -3.931, 4.172], [-1.965, -3.931, 4.172], [-5.896, -3.931, 4.172], [-5.896, 0.0, 4.172], [-1.965, 0.0, 4.172], [-7.861, -3.931, 5.513], [-7.861, 0.0, 5.513], [-3.93, -3.931, 5.513], [-3.93, 0.0, 5.513], [0.0, 0.0, 5.513], [-7.876, -1.964, 6.945], [-7.868, 1.964, 6.948], [-3.924, -1.97, 6.936], [-3.921, 1.968, 6.946], [-3.932, -5.897, 6.938], [-5.896, -1.957, 8.362], [-5.891, 1.986, 8.38], [-5.881, -5.902, 8.398], [-1.973, -1.985, 8.404], [-9.843, -1.959, 8.401], [-5.914, -3.916, 9.707], [-5.848, 0.012, 9.684], [-1.92, -0.019, 9.731], [-9.858, -3.917, 9.749], [-2.022, -3.95, 9.764], [-7.845, 0.081, 10.967], [-7.881, -4.005, 11.043], [-3.862, -0.011, 11.065], [-4.017, -3.884, 11.151], [-7.85, 3.848, 11.172], [-7.658, -1.932, 12.451], [-4.206, -5.915, 12.563], [-7.734, -5.897, 12.554], [-7.75, 1.837, 12.588], [-3.967, -1.903, 12.593], [-9.835, -1.558, 13.465], [-5.68, 0.034, 14.089], [-7.724, -3.955, 14.732], [-1.835, -2.292, 14.777], [-3.656, -6.057, 15.688], [-2.81, 0.702, 16.003], [-4.823, -3.076, 16.059], [-6.566, 2.723, 16.06], [-8.326, -0.985, 16.328], [-2.709, 0.77, 19.239], [-4.673, -3.138, 19.271], [-6.62, 2.736, 19.266], [-8.582, -1.181, 19.432], [-1.717, -2.162, 19.39], [-3.681, -6.096, 19.205], [-5.632, -0.196, 19.443], [-7.608, -4.142, 19.396], [-3.66, -6.091, 22.558], [-1.701, -2.162, 22.668], [-7.597, -4.126, 22.672], [-5.626, -0.195, 22.703], [-6.613, 2.753, 22.548], [-8.576, -1.179, 22.732], [-2.675, 0.79, 22.622], [-4.647, -3.148, 22.552], [-8.583, -1.157, 26.023], [-6.618, 2.745, 25.798], [-4.634, -3.131, 25.802], [-2.674, 0.771, 25.972], [-7.59, -4.124, 25.914], [-5.626, -0.194, 25.99], [-3.662, -6.089, 25.85], [-1.696, -2.157, 25.972]]}, "structure_relaxed_in_r2scan": {"lattice_angstrom": [[-7.861, 3.931, 0.0], [-3.93, -7.861, 0.0], [2.217, -0.204, 45.251]], "species": ["Te", "Te", "Te", "Te", "La", "La", "La", "La", "La", "P", "P", "P", "P", "P", "Ga", "Ga", "Ga", "Ga", "Ga", "As", "As", "As", "As", "As", "Ga", "Ga", "Ga", "Ga", "Ga", "P", "P", "P", "P", "P", "Ga", "Ga", "Ga", "Ga", "Ga", "As", "As", "As", "As", "As", "Ga", "Ga", "Ga", "Ga", "Ga", "P", "P", "P", "P", "P", "Ga", "Ga", "Ga", "Ga", "Ga", "As", "As", "As", "As", "As", "Ga", "Ga", "Ga", "Ga", "Ga", "P", "P", "P", "P", "P", "Ga", "Ga", "Ga", "Ga", "Ga", "As", "As", "As", "As", "As", "Ga", "Ga", "Ga", "Ga", "Ga", "P", "P", "P", "P", "P", "Ga", "Ga", "Ga", "Ga", "Ga", "As", "As", "As", "As", "As", "As", "La", "La", "La", "La", "Te", "Te", "Te", "Te", "La", "La", "La", "La", "Te", "Te", "Te", "Te", "La", "La", "La", "La", "Te", "Te", "Te", "Te", "La", "La", "La", "La", "Te", "Te", "Te", "Te"], "cartesian_positions_angstrom": [[-1.143, -0.964, -16.21], [-6.692, -2.963, -16.206], [-4.906, 0.915, -15.926], [-2.919, -4.855, -15.878], [-9.81, -3.942, -16.143], [-5.887, -5.898, -14.919], [-3.936, -1.959, -14.049], [-7.984, -1.906, -13.523], [-7.744, 1.907, -13.521], [-9.822, -3.936, -12.701], [-5.828, -3.935, -12.639], [-2.03, 0.007, -12.639], [-5.935, -0.114, -12.481], [-1.924, -3.814, -12.474], [-7.83, -4.101, -11.259], [-3.956, -7.692, -11.26], [-3.923, 0.001, -11.181], [-3.938, -3.93, -11.179], [-7.86, 0.0, -10.941], [-7.879, -2.086, -9.745], [-7.84, 2.086, -9.745], [-3.93, -1.964, -9.735], [-3.93, 1.927, -9.72], [-3.929, -5.858, -9.721], [-1.966, -1.956, -8.309], [-5.893, -1.974, -8.308], [-5.9, 1.985, -8.285], [-9.819, -1.984, -8.285], [-5.894, -5.897, -8.282], [-9.826, -3.93, -6.94], [-1.956, -3.928, -6.971], [-5.896, -3.928, -6.955], [-5.904, -0.001, -6.97], [-1.964, -0.002, -6.955], [-7.861, -3.931, -5.61], [-7.861, 0.0, -5.61], [-3.93, -3.931, -5.61], [-3.93, 0.0, -5.61], [0.0, 0.0, -5.61], [-7.861, -1.965, -4.171], [-7.861, 1.965, -4.171], [-3.93, -1.965, -4.171], [-3.93, 1.965, -4.171], [-3.93, -5.896, -4.171], [-9.826, -1.965, -2.731], [-1.965, -1.965, -2.731], [-5.896, -1.965, -2.731], [-5.896, 1.965, -2.731], [-5.896, -5.896, -2.731], [-9.826, -3.931, -1.39], [-1.965, -3.931, -1.39], [-5.896, -3.931, -1.39], [-5.896, 0.0, -1.39], [-1.965, 0.0, -1.39], [-7.861, -3.931, -0.048], [-7.861, 0.0, -0.048], [-3.93, -3.931, -0.048], [-3.93, 0.0, -0.048], [0.0, 0.0, -0.048], [-7.861, -1.965, 1.39], [-7.861, 1.965, 1.39], [-3.93, -1.965, 1.39], [-3.93, 1.965, 1.39], [-3.93, -5.896, 1.39], [-9.826, -1.965, 2.83], [-1.965, -1.965, 2.83], [-5.896, -1.965, 2.83], [-5.896, 1.965, 2.83], [-5.896, -5.896, 2.83], [-9.826, -3.931, 4.172], [-1.965, -3.931, 4.172], [-5.896, -3.931, 4.172], [-5.896, 0.0, 4.172], [-1.965, 0.0, 4.172], [-7.861, -3.931, 5.513], [-7.861, 0.0, 5.513], [-3.93, -3.931, 5.513], [-3.93, 0.0, 5.513], [0.0, 0.0, 5.513], [-7.876, -1.964, 6.945], [-7.863, 1.963, 6.945], [-3.926, -1.97, 6.936], [-3.915, 1.967, 6.944], [-3.93, -5.897, 6.937], [-5.897, -1.966, 8.366], [-5.885, 1.978, 8.375], [-5.878, -5.908, 8.399], [-1.97, -1.982, 8.397], [-9.844, -1.962, 8.399], [-5.914, -3.926, 9.706], [-5.845, 0.006, 9.674], [-1.911, -0.022, 9.729], [-9.855, -3.926, 9.73], [-2.018, -3.944, 9.743], [-7.843, 0.083, 10.952], [-7.89, -4.019, 11.039], [-3.862, -0.022, 11.05], [-4.005, -3.898, 11.137], [-7.84, 3.848, 11.162], [-7.616, -1.934, 12.436], [-4.146, -5.921, 12.552], [-7.748, -5.913, 12.547], [-7.73, 1.842, 12.574], [-3.987, -1.918, 12.575], [-9.786, -1.554, 13.468], [-5.706, 0.026, 14.049], [-7.745, -3.975, 14.678], [-1.844, -2.267, 14.722], [-3.618, -6.035, 15.671], [-2.806, 0.723, 15.99], [-4.834, -3.074, 16.065], [-6.571, 2.732, 16.071], [-8.326, -0.951, 16.347], [-2.724, 0.782, 19.167], [-4.684, -3.126, 19.236], [-6.637, 2.735, 19.24], [-8.589, -1.165, 19.415], [-1.733, -2.147, 19.416], [-3.692, -6.09, 19.232], [-5.638, -0.189, 19.512], [-7.622, -4.132, 19.426], [-3.67, -6.087, 22.653], [-1.71, -2.156, 22.746], [-7.603, -4.129, 22.743], [-5.631, -0.191, 22.803], [-6.624, 2.754, 22.533], [-8.585, -1.171, 22.718], [-2.684, 0.787, 22.567], [-4.655, -3.14, 22.534], [-8.582, -1.15, 26.024], [-6.617, 2.748, 25.802], [-4.645, -3.134, 25.804], [-2.687, 0.773, 25.916], [-7.597, -4.121, 25.959], [-5.63, -0.192, 26.092], [-3.669, -6.09, 25.956], [-1.702, -2.152, 26.031]]}}, {"contact_face": "(110)", "contact_strains_percent": [4.8, -1.2], "area_angstrom2": 92.7, "formula": "As30Ga54La18P30Te15", "electron_barrier_eV": 1.11, "hole_barrier_eV": 0.7, "interface_energy_J_per_m2": 0.37, "rough_electron_barriers_at_the_semiconductors_upper_and_lower_faces_from_the_field_in_its_middle_eV": [1.5, 0.72], "k_mesh": [4, 2, 1], "largest_force_eV_per_angstrom": 0.092, "relaxation_settled": true, "thickest_mixed_layer_angstrom": 1.4, "contact_atoms": 33, "contact_atoms_over_3.6_angstrom_from_the_semiconductors": 23, "structure_from_the_learned_potential": {"lattice_angstrom": [[0.0, 7.861, 0.0], [-11.791, 0.0, 0.0], [-4.273, -2.699, 41.164]], "species": ["Te", "Te", "Te", "La", "La", "La", "P", "P", "P", "La", "La", "P", "P", "P", "La", "Ga", "Ga", "Ga", "Ga", "Ga", "Ga", "As", "As", "As", "As", "As", "As", "Ga", "Ga", "Ga", "Ga", "Ga", "Ga", "P", "P", "P", "P", "P", "P", "Ga", "Ga", "Ga", "Ga", "Ga", "Ga", "As", "As", "As", "As", "As", "As", "Ga", "Ga", "Ga", "Ga", "Ga", "Ga", "P", "P", "P", "P", "P", "P", "Ga", "Ga", "Ga", "Ga", "Ga", "Ga", "As", "As", "As", "As", "As", "As", "Ga", "Ga", "Ga", "Ga", "Ga", "Ga", "P", "P", "P", "P", "P", "P", "Ga", "Ga", "Ga", "Ga", "Ga", "Ga", "As", "As", "As", "As", "As", "As", "Ga", "Ga", "Ga", "Ga", "Ga", "Ga", "P", "P", "P", "P", "P", "P", "Ga", "Ga", "Ga", "Ga", "Ga", "Ga", "As", "As", "As", "As", "As", "As", "La", "La", "La", "Te", "Te", "Te", "La", "La", "La", "Te", "Te", "Te", "La", "Te", "La", "Te", "La", "Te", "La", "Te", "La", "Te", "La", "Te"], "cartesian_positions_angstrom": [[-3.557, 7.224, -15.985], [-7.369, 4.356, -15.929], [-11.321, 1.624, -15.824], [-1.513, 4.697, -15.66], [-9.385, 6.827, -15.089], [-5.194, 2.147, -14.926], [-10.979, 4.574, -14.031], [-6.962, 0.205, -13.583], [-3.098, 3.673, -13.557], [-8.762, 2.637, -13.352], [-4.742, 6.191, -13.203], [-2.0, 7.631, -12.627], [-6.23, 3.842, -12.531], [-10.156, -0.001, -12.397], [-0.718, 2.4, -12.564], [-10.2, 5.321, -11.983], [-4.187, 3.614, -11.401], [-7.998, 0.112, -11.367], [-8.01, 4.288, -10.998], [-0.224, 7.647, -10.855], [-3.37, 7.858, -10.849], [-3.955, 5.725, -9.87], [-11.705, 5.514, -9.836], [-7.96, 2.093, -9.839], [-0.049, 1.994, -9.735], [-7.784, 6.2, -9.649], [-3.912, 1.968, -9.66], [-1.933, 5.765, -8.389], [-9.849, 5.932, -8.297], [-5.991, 2.002, -8.346], [-9.867, 1.953, -8.307], [-5.823, 5.953, -8.27], [-1.901, 1.947, -8.215], [-9.842, 7.872, -6.946], [-9.814, 3.938, -6.972], [-5.881, 7.915, -6.962], [-5.899, 3.954, -6.98], [-1.967, 7.772, -7.003], [-1.971, 3.908, -6.925], [-7.861, 7.862, -5.61], [-7.861, 3.931, -5.61], [-3.93, 7.862, -5.61], [-3.93, 3.931, -5.61], [0.0, 0.0, -5.61], [0.0, 3.931, -5.61], [-7.861, 1.965, -4.171], [-7.861, 5.896, -4.171], [-3.93, 1.965, -4.171], [-3.93, 5.896, -4.171], [-11.791, 1.965, -4.171], [-11.791, 5.896, -4.171], [-9.826, 1.965, -2.731], [-9.826, 5.896, -2.731], [-5.896, 1.965, -2.731], [-5.896, 5.896, -2.731], [-1.965, 1.965, -2.731], [-1.965, 5.896, -2.731], [-9.826, 7.862, -1.39], [-9.826, 3.931, -1.39], [-5.896, 7.862, -1.39], [-5.896, 3.931, -1.39], [-1.965, 7.862, -1.39], [-1.965, 3.931, -1.39], [-7.861, 7.862, -0.048], [-7.861, 3.931, -0.048], [-3.93, 7.862, -0.048], [-3.93, 3.931, -0.048], [0.0, 0.0, -0.048], [0.0, 3.931, -0.048], [-7.861, 1.965, 1.39], [-7.861, 5.896, 1.39], [-3.93, 1.965, 1.39], [-3.93, 5.896, 1.39], [-11.791, 1.965, 1.39], [-11.791, 5.896, 1.39], [-9.826, 1.965, 2.83], [-9.826, 5.896, 2.83], [-5.896, 1.965, 2.83], [-5.896, 5.896, 2.83], [-1.965, 1.965, 2.83], [-1.965, 5.896, 2.83], [-9.826, 7.862, 4.172], [-9.826, 3.931, 4.172], [-5.896, 7.862, 4.172], [-5.896, 3.931, 4.172], [-1.965, 7.862, 4.172], [-1.965, 3.931, 4.172], [-7.861, 7.862, 5.513], [-7.861, 3.931, 5.513], [-3.93, 7.862, 5.513], [-3.93, 3.931, 5.513], [0.0, 0.0, 5.513], [0.0, 3.931, 5.513], [-7.854, 1.963, 6.998], [-7.846, 5.896, 6.965], [-3.988, 1.959, 6.935], [-3.972, 5.901, 6.939], [-11.746, 1.958, 6.919], [-11.768, 5.904, 6.934], [-1.966, 1.93, 8.24], [-1.979, 5.944, 8.298], [-9.809, 5.925, 8.399], [-9.828, 1.945, 8.442], [-5.901, 5.914, 8.455], [-5.899, 1.946, 8.489], [-1.963, 3.904, 9.51], [-1.982, 0.038, 9.626], [-9.859, 3.961, 9.739], [-9.805, 7.838, 9.81], [-5.86, 3.955, 9.832], [-5.921, 7.836, 9.867], [-0.14, 3.877, 10.944], [-3.727, 3.848, 11.006], [-0.051, 7.845, 11.006], [-3.876, 0.025, 11.077], [-7.915, 3.964, 11.121], [-7.891, 0.014, 11.313], [-11.802, 1.969, 12.435], [-3.25, 5.857, 12.485], [-0.647, 5.838, 12.495], [-3.899, 1.978, 12.602], [-7.99, 5.841, 12.712], [-7.853, 2.069, 12.706], [-5.785, 4.037, 13.644], [-10.001, 3.748, 13.846], [-1.87, 0.373, 14.001], [-11.728, 1.86, 16.301], [-7.716, 4.187, 16.354], [-3.783, 6.973, 16.382], [-5.778, 5.683, 18.372], [-9.714, 2.992, 18.443], [-1.851, 0.443, 18.431], [-3.837, 3.046, 18.753], [-11.631, 5.677, 18.762], [-7.753, 0.395, 18.81], [-1.832, 4.363, 20.896], [-3.81, 6.975, 20.8], [-9.721, 6.962, 20.976], [-11.704, 1.704, 20.849], [-5.771, 1.738, 20.951], [-7.741, 4.353, 20.814], [-1.898, 0.363, 23.148], [-3.726, 3.076, 23.202], [-9.74, 3.042, 23.089], [-11.703, 5.628, 23.299], [-5.751, 5.69, 23.091], [-7.752, 0.436, 23.316]]}, "structure_relaxed_in_r2scan": {"lattice_angstrom": [[0.0, 7.861, 0.0], [-11.791, 0.0, 0.0], [-4.26, -2.642, 41.169]], "species": ["Te", "Te", "Te", "La", "La", "La", "P", "P", "P", "La", "La", "P", "P", "P", "La", "Ga", "Ga", "Ga", "Ga", "Ga", "Ga", "As", "As", "As", "As", "As", "As", "Ga", "Ga", "Ga", "Ga", "Ga", "Ga", "P", "P", "P", "P", "P", "P", "Ga", "Ga", "Ga", "Ga", "Ga", "Ga", "As", "As", "As", "As", "As", "As", "Ga", "Ga", "Ga", "Ga", "Ga", "Ga", "P", "P", "P", "P", "P", "P", "Ga", "Ga", "Ga", "Ga", "Ga", "Ga", "As", "As", "As", "As", "As", "As", "Ga", "Ga", "Ga", "Ga", "Ga", "Ga", "P", "P", "P", "P", "P", "P", "Ga", "Ga", "Ga", "Ga", "Ga", "Ga", "As", "As", "As", "As", "As", "As", "Ga", "Ga", "Ga", "Ga", "Ga", "Ga", "P", "P", "P", "P", "P", "P", "Ga", "Ga", "Ga", "Ga", "Ga", "Ga", "As", "As", "As", "As", "As", "As", "La", "La", "La", "Te", "Te", "Te", "La", "La", "La", "Te", "Te", "Te", "La", "Te", "La", "Te", "La", "Te", "La", "Te", "La", "Te", "La", "Te"], "cartesian_positions_angstrom": [[-3.556, 7.205, -15.975], [-7.392, 4.304, -15.935], [-11.309, 1.595, -15.802], [-1.493, 4.644, -15.711], [-9.378, 6.775, -15.144], [-5.148, 2.156, -14.849], [-10.985, 4.596, -14.008], [-6.964, 0.164, -13.556], [-3.072, 3.677, -13.483], [-8.797, 2.558, -13.53], [-4.705, 6.19, -13.216], [-2.025, 7.643, -12.565], [-6.235, 3.816, -12.549], [-10.118, -0.015, -12.396], [-0.671, 2.396, -12.651], [-10.181, 5.326, -11.993], [-4.221, 3.587, -11.397], [-7.98, 0.14, -11.351], [-8.027, 4.274, -11.043], [-0.217, 7.682, -10.866], [-3.395, 7.86, -10.796], [-3.955, 5.706, -9.85], [-11.723, 5.535, -9.846], [-7.944, 2.107, -9.818], [-0.041, 2.032, -9.757], [-7.79, 6.19, -9.663], [-3.93, 1.98, -9.63], [-1.932, 5.774, -8.38], [-9.856, 5.94, -8.307], [-5.995, 2.003, -8.317], [-9.872, 1.957, -8.317], [-5.831, 5.946, -8.275], [-1.89, 1.953, -8.231], [-9.838, 7.878, -6.946], [-9.815, 3.942, -6.971], [-5.884, 7.907, -6.953], [-5.904, 3.958, -6.963], [-1.966, 7.782, -6.997], [-1.968, 3.911, -6.921], [-7.861, 7.862, -5.61], [-7.861, 3.931, -5.61], [-3.93, 7.862, -5.61], [-3.93, 3.931, -5.61], [0.0, 0.0, -5.61], [0.0, 3.931, -5.61], [-7.861, 1.965, -4.171], [-7.861, 5.896, -4.171], [-3.93, 1.965, -4.171], [-3.93, 5.896, -4.171], [-11.791, 1.965, -4.171], [-11.791, 5.896, -4.171], [-9.826, 1.965, -2.731], [-9.826, 5.896, -2.731], [-5.896, 1.965, -2.731], [-5.896, 5.896, -2.731], [-1.965, 1.965, -2.731], [-1.965, 5.896, -2.731], [-9.826, 7.862, -1.39], [-9.826, 3.931, -1.39], [-5.896, 7.862, -1.39], [-5.896, 3.931, -1.39], [-1.965, 7.862, -1.39], [-1.965, 3.931, -1.39], [-7.861, 7.862, -0.048], [-7.861, 3.931, -0.048], [-3.93, 7.862, -0.048], [-3.93, 3.931, -0.048], [0.0, 0.0, -0.048], [0.0, 3.931, -0.048], [-7.861, 1.965, 1.39], [-7.861, 5.896, 1.39], [-3.93, 1.965, 1.39], [-3.93, 5.896, 1.39], [-11.791, 1.965, 1.39], [-11.791, 5.896, 1.39], [-9.826, 1.965, 2.83], [-9.826, 5.896, 2.83], [-5.896, 1.965, 2.83], [-5.896, 5.896, 2.83], [-1.965, 1.965, 2.83], [-1.965, 5.896, 2.83], [-9.826, 7.862, 4.172], [-9.826, 3.931, 4.172], [-5.896, 7.862, 4.172], [-5.896, 3.931, 4.172], [-1.965, 7.862, 4.172], [-1.965, 3.931, 4.172], [-7.861, 7.862, 5.513], [-7.861, 3.931, 5.513], [-3.93, 7.862, 5.513], [-3.93, 3.931, 5.513], [0.0, 0.0, 5.513], [0.0, 3.931, 5.513], [-7.85, 1.964, 6.993], [-7.844, 5.897, 6.961], [-3.988, 1.96, 6.936], [-3.97, 5.902, 6.939], [-11.746, 1.958, 6.92], [-11.768, 5.905, 6.937], [-1.965, 1.933, 8.253], [-1.978, 5.94, 8.317], [-9.807, 5.922, 8.407], [-9.828, 1.944, 8.449], [-5.901, 5.911, 8.46], [-5.896, 1.95, 8.501], [-1.957, 3.902, 9.529], [-1.983, 0.041, 9.626], [-9.854, 3.957, 9.724], [-9.798, 7.839, 9.815], [-5.864, 3.957, 9.819], [-5.927, 7.835, 9.865], [-0.12, 3.882, 10.957], [-3.742, 3.842, 11.013], [-0.057, 7.845, 11.007], [-3.873, 0.025, 11.079], [-7.918, 3.968, 11.107], [-7.886, 0.011, 11.342], [-11.799, 1.967, 12.445], [-3.222, 5.862, 12.478], [-0.644, 5.85, 12.488], [-3.914, 1.978, 12.6], [-8.004, 5.827, 12.71], [-7.856, 2.081, 12.699], [-5.791, 4.017, 13.682], [-10.014, 3.715, 13.908], [-1.888, 0.412, 14.031], [-11.74, 1.864, 16.319], [-7.71, 4.158, 16.357], [-3.793, 6.995, 16.382], [-5.774, 5.683, 18.386], [-9.723, 2.999, 18.483], [-1.847, 0.432, 18.463], [-3.841, 3.053, 18.742], [-11.623, 5.681, 18.726], [-7.765, 0.382, 18.8], [-1.828, 4.368, 20.884], [-3.822, 6.971, 20.772], [-9.73, 6.956, 20.986], [-11.692, 1.716, 20.83], [-5.782, 1.728, 20.95], [-7.74, 4.36, 20.802], [-1.902, 0.362, 23.084], [-3.705, 3.091, 23.205], [-9.717, 3.028, 23.086], [-11.721, 5.614, 23.344], [-5.732, 5.668, 23.068], [-7.757, 0.439, 23.342]]}}], "notes_on_the_results": {"notes": ["in cells 1, 2 and 3 the two interfaces together are rich in the semiconductor's anions, as the search could choose among a face's endings and add atoms; a real contact with fewer to draw on could have another barrier", "a negative interface energy may mean that the two crystals gain by reacting, or may come from where a free chemical potential was put in its range. The barrier is that of the arrangements found, and another search could give a different one", "the search could add or remove atoms at the chemical potentials given, as if from a reservoir, and the interface energy includes what that gained; had the two crystals been their only source, with pure elements left over or the alloy's proportions shifted, the same cells would give 0.93 J/m², or less if those elements reacted in turn", "along (001) this ordered alloy is a stack of pure planes, and the search tried only three of each face's four endings, so which parent compound's layer meets the contact, and a surplus of up to a plane, may come from that limit or from only a slight preference"]}, "run_times": ["structure search with the learned potential PET-MAD, 3 runs (137 to 160 atoms): 410 to 562 s each on 16 vCPUs (AMD EPYC).", "r²SCAN relaxation in our DFT code, 3 runs (137 to 160 atoms): 133 to 747 s each on 16 vCPUs (AMD EPYC, Intel Xeon).", "r²SCAN single point in our DFT code (160 atoms): 206 s on 60 vCPUs (AMD EPYC).", "r²SCAN single point in our DFT code (137 atoms): 165 s on 60 vCPUs (AMD EPYC).", "r²SCAN single point in our DFT code (147 atoms): 199 s on 16 vCPUs (Intel Xeon)."]}